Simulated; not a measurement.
{"formula": "CaPuCl6", "space_group": "R-3", "property": "Bader charges", "method": {"name": "r²SCAN+U (U = 1 eV on Pu), with Bader's analysis of the density", "program": "our DFT code", "known_error": "In our tests on over 100 crystals, our DFT code's and VASP's mean charges of an element differed by 0.01 e in the median, and by about 0.3 e at most, in perchlorates, where our DFT code's match a calculation with all the electrons."}, "notes": ["A Bader charge is not an oxidation state: in a salt it's usually smaller, and in an alloy it also counts how the atoms share the space.", "Our own script averages the atoms' charges, and gives any maximum of the density on a bond between two like atoms of a non-metal or metalloid to those atoms.", "The values leave out spin–orbit coupling.", "The remaining notes are on the crystal's structure and ground state.", "r²SCAN+U can choose the wrong magnetic order, or give one to a crystal that really has none."], "caution": "The crystal's structure or ground state is in some doubt; see the notes after the results.", "structure": {"cell": {"a": 6.546, "c": 18.883}, "sites": [["Ca", "3a", 0, 0, 0], ["Pu", "3b", 0, 0, 0.5], ["Cl", "18f", -0.0038, 0.3183, 0.5825]], "relaxed_in": "r²SCAN+U (U = 1 eV on Pu)", "starting_structure": "a calculated one from the Alexandria database"}, "values": {"mean_charges_e": {"Ca": 1.63, "Pu": 2.33, "Cl": -0.66}, "mean_basin_volumes_Å3": {"Ca": 13.5, "Pu": 18.1, "Cl": 33.3}}, "ground_state": {"method": "r²SCAN+U", "program": "our DFT code", "energy_above_hull_meV_per_atom": 7, "magnetic_order": "ferromagnetic", "kind_of_order_is_decided_in_this_method": false}, "notes_on_the_results": {"notes": ["The remaining notes are on the crystal's structure and ground state.", "The ground state's moments on plutonium are the spins alone, without the orbital moments that spin–orbit coupling brings. The real moments on plutonium, and their order, may be quite different, or they may vanish.", "The magnetic order is undecided, since the lowest states are too close to rank with confidence.", "The gap depends on the order: in r²SCAN+U and on the same k-points, another state, with opposed spins and no net moment, has a gap that is 0.10 eV wider."]}, "run_times": {"this_property": ["Our DFT code, r²SCAN+U single point with Bader charges (8 atoms, 200 k-points, spin-polarised): 58 s on 4 vCPUs (Intel Xeon)."]}}